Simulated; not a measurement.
{"film": "amorphous In–Ga oxide (In:Ga = 1:5)", "defect": "two H in an oxygen vacancy", "series": "Pairs of H in oxygen vacancies in amorphous In–Ga oxide (In:Ga = 1:5), from site to site", "method": "Plane-wave PAW DFT in our DFT code, at the one k-point (¼, ¼, ¼) and at the film's own fixed lattice. r²SCAN found the structures, with the middle of a smooth cutoff at 330 eV in the searches and then at 540 eV. HSE06, DD-PBE0 and HISS are single points at those structures, at 510 eV. DD-PBE0 has 1/ε∞ = 0.298 of exact exchange, by the film's calculated ε∞, and HISS is a double range-separated hybrid. An even number of electrons was relaxed without spin, and then tested for a lower magnetic state in r²SCAN, but in the hybrids only at saddles with a narrow gap. \"HSE06, relaxed\" is no single point, but has each structure converged again in HSE06. At each charge DFT relaxed starting structures about the site, and for a full shell that stayed there a learned potential proposed more. The lowest form at the site was taken, which needn't be the lowest in the cell. Where hops were searched, it then settled, step by step, into any lower minimum that it reaches with its electrons kept, either over less than 0.2 eV or, if that minimum is no hop away, by a way no higher than its lowest hop. Values are for the settled form unless they say otherwise. At charge 0 only forms with both H on metals were searched, and others may lie lower. At +2, which was searched less widely, the pair is H₂, or one H on metal with a hydroxyl near it. A formation energy has the Fermi level at the conduction edge, counts O from ½O₂ and H from ½H₂ at rest, and has Kumagai and Oba's correction for a charge's images. A level (q/q′) is the Fermi level at which those charges tie. Levels are counted from the same method's conduction edge in the perfect cell, with its atoms at rest, so a negative one is in the gap and a positive one in the band. That edge is at Γ, from a 2×2×2 mesh. Electrons that spread over more than a quarter of the atoms are the band's, and give no value. Atoms' shares and charges, lengths and harmonic wavenumbers are r²SCAN's. A free energy adds the ideal gas and three modes for each atom that comes or goes, and no other change in the film's vibrations or edges. To see whether the glass itself had relaxed, each full shell's form was undone, with any missing O put back in the best of up to 25 holes. A form one hop away wasn't, and may include such a gain. It's the end of one of the lowest few hops, and others may end lower. In, Ga and Zn count as bonded to O within 2.65, 2.35 and 2.5 Å, and to H within 2.45, 2.2 and 2.25. A bond to O is broken or made if it passes that by 0.15 Å on both sides. Coordinates are in Å from the O, the vacant site, the H or the middle of two H.", "film's_making": "The film is modelled by 8 cubic, periodic and stoichiometric cells of 180 atoms, with no surface and no hydrogen of their own. A learned potential cooled each from a melt, at 10 K/ps from 1,900 to 700 K, at no pressure. r²SCAN relaxed the cells to zero pressure, though a cube keeps a shear stress of about 1 GPa, and aged them: it put a vacancy (neutral, and +2) or a proton at each O, or a hydride beside each metal atom, relaxed, undid that and relaxed again, and kept any form that was over 0.04 eV lower with no O–O or metal–metal bond. A wider search can still find lower ones. A sputtered or ALD film isn't made so, and its structure may differ.", "known_errors": "At 34 sites r²SCAN's search was repeated with twice the effort and another seed. Of their 60 forms, 49 kept their energy within 0.05 eV. Seven came out lower, by up to 0.4 eV (about 30% of r²SCAN's gap), and four higher, by up to 0.75. Forms in five compositions were relaxed again in cells eight times as large, in r²SCAN at the lower cutoff and with no new search. Some bare vacancies then gave their electrons to the band, and fell by 0.4 to 1.5 eV (30% of r²SCAN's gap or more), so the small cell can hold forms that a film wouldn't. They were all three neutral ones whose filled level lay within 0.3 eV of the conduction edge, three of 13 from there to 0.7, and seven of nine at +1 within 0.6, but none of 13 deeper forms. With electrons kept at the defect, 39 levels moved by 0.05 eV (root mean square; 4% of that gap), and 81 formation energies by 0.06, but 20 others, in which more than five atoms move over 0.5 Å, by 0.18 (15%). At the same structures, 16 r²SCAN levels differed in VASP by 0.04 eV, and 40 formation energies by 0.07 (root mean squares; 3 and 5% of the gap). From each method's conduction edge, 29 levels lay on average 0.57 eV higher in r²SCAN than in the RPA with G₀W₀'s edge, and 0.40 higher in HSE06 (19 and 14% of G₀W₀'s gap). DD-PBE0's and HISS's differed from the RPA's by 2 and 5% of it (root mean squares), though their gaps are 17% wider.", "lab_check": "We found no measured thermodynamic level or formation energy of this defect in an amorphous film, so those and their trends with composition are unchecked. HSE06's gap of amorphous InGaZnO₄ is 21% under measured ones, and DD-PBE0's and HISS's are 8 to 9% over.", "cell": {"atoms": "In12 Ga60 O108", "side_Å": 12.98, "film's_density_g/cm³": 5.5}, "site": "cell 8, site 99 (InGa2), an O that was chosen at random, apart from its cell's others", "that_O_in_the_perfect_film": {"its_metals_(and_how_many_O_each_has)": "Ga at 1.87 Å (4 O), Ga at 1.89 Å (5 O), In at 2.13 Å (5 O)", "Bader_charge_e": -1.31, "electron's_potential_energy_over_the_mean_at_O_eV": 0.09, "atoms_within_3.5_Å_xyz": "O 0.00 0.00 0.00; Ga -0.55 -0.44 1.73; Ga 0.70 -0.53 -1.67; In -1.09 1.75 -0.53; O 0.08 1.31 -2.31; O -2.26 -1.54 0.46; O -1.31 1.23 2.12; O 1.43 -2.22 -1.11; O 1.05 -0.38 2.69; O -0.74 -1.38 -2.52; Ga -1.89 -2.13 -1.26; O -0.09 3.20 0.79; O -2.96 0.85 -1.19; Ga 2.38 -2.26 0.43; O 2.51 0.09 -2.15; O 3.38 -0.72 0.47"}, "cell's_gap_eV": {"r²SCAN": 1.92, "HSE06": 3.04, "DD-PBE0": 4.22, "HISS": 4.04, "HSE06, relaxed": 3.08}, "calculated_static_permittivity_in_the_correction": 11.8, "charges": [{"charge": "+2", "starting_structures": "31", "hydrogen_is": "one H on metal and a hydroxyl", "hydrogen": [{"nearest_O_Å": 2.513, "its_metals": "Ga at 1.80 Å (4 O), Ga at 1.81 Å (4 O)", "other_H_Å": 2.261, "Bader_charge_e": -0.51}, {"nearest_O_Å": 0.982, "next_O_Å": 1.81, "between_those_O_Å": 2.76, "nearest_O's_metals": "Ga at 1.95 Å (4 O), In at 2.23 Å (6 O)", "other_H_Å": 2.261, "Bader_charge_e": 0.61}], "from_the_chosen_site_Å": 1.25, "film's_change": {"furthest_move": "O by 0.66 Å", "move_over_0.5_Å": "2 O", "bonds_broken": "2 Ga–O", "bonds_made": "1 In–O"}, "atoms_within_3.5_Å_xyz": "H -0.71 -0.09 -0.88; H 0.71 0.09 0.88; O 0.02 0.01 1.57; Ga -1.66 -0.33 0.64; O 2.04 -0.33 -0.28; Ga -0.10 -0.35 -2.55; Ga 1.49 -2.08 -0.44; O -2.27 1.43 0.82; O 0.35 -2.61 0.97; O 0.56 -2.05 -1.99; Ga 2.65 1.16 -1.34; O -2.97 -1.13 -0.56; In -2.11 2.11 -1.32; O -0.76 1.49 -2.86; O -2.61 -1.23 1.97", "H's_wavenumbers_cm⁻¹": [3373, 1391, 1125, 873, 825, 788], "formation_energy_eV": {"r²SCAN": 3.75, "HSE06": 4.01, "DD-PBE0": 5.01, "HISS": 4.94, "HSE06, relaxed": 4.07}, "of_which_the_images'_correction_in_r²SCAN_eV": 0.41, "to_add_for_a_free_energy_eV": {"for its O, against 0.2 bar of O₂": {"100 °C": -0.39}, "for its H, against 0.05 bar of H₂": {"100 °C": 0.75}, "note": "Those two gases can't be in equilibrium together. In H₂, water sets a far lower potential for O, which wasn't calculated."}}, {"charge": "+1", "starting_structures": "2, of which 1 trapped their charge elsewhere in the film and 1 gave electrons to the conduction band", "no_form": "r²SCAN found none here, and the hybrids weren't tried."}, {"charge": "0", "starting_structures": "39", "hydrogen_is": "two H on metals", "hydrogen": [{"nearest_O_Å": 2.481, "its_metals": "Ga at 1.74 Å (4 O), In at 1.99 Å (5 O)", "other_H_Å": 2.933, "Bader_charge_e": -0.48}, {"nearest_O_Å": 2.434, "its_metals": "Ga at 1.54 Å (3 O), In at 2.33 Å (5 O)", "other_H_Å": 2.933, "Bader_charge_e": -0.4}], "from_the_chosen_site_Å": 1.45, "film's_change": {"furthest_move": "O by 1.74 Å", "move_over_0.5_Å": "1 O and 1 Ga", "bonds_broken": "2 Ga–O", "bonds_made": "3 Ga–O"}, "atoms_within_3.5_Å_xyz": "H -1.37 0.45 -0.25; H 1.37 -0.45 0.25; Ga 0.86 -1.88 0.01; O -0.51 -0.05 2.21; O -0.01 -1.82 -1.60; Ga -2.10 -0.10 1.22; Ga -0.42 -0.28 -2.60; O -0.31 -2.53 1.32; O -0.95 1.56 -2.44; In -2.38 2.05 -0.88; O 1.30 0.35 -3.00; O 2.38 2.12 0.90; In 2.86 0.28 1.89; Ga 0.22 -1.66 3.07", "H's_wavenumbers_cm⁻¹": [2031, 1381, 998, 767, 738, 614], "formation_energy_eV": {"r²SCAN": 4.35, "HSE06": 4.23, "DD-PBE0": 4.21, "HISS": 4.37, "HSE06, relaxed": 4.23}, "to_add_for_a_free_energy_eV": {"for its O, against 0.2 bar of O₂": {"100 °C": -0.39}, "for its H, against 0.05 bar of H₂": {"100 °C": 0.64}, "note": "Those two gases can't be in equilibrium together. In H₂, water sets a far lower potential for O, which wasn't calculated."}}], "level_(+2/0)_from_the_conduction_edge_eV": {"r²SCAN": 0.3, "HSE06": 0.11, "DD-PBE0": -0.4, "HISS": -0.28, "HSE06, relaxed": 0.08}, "stable_charge_at_the_conduction_edge,_before_any_hop": {"r²SCAN": "+2", "HSE06": "+2", "DD-PBE0": "0", "HISS": "0", "HSE06, relaxed": "+2"}, "those_methods_agree_on_it": false, "formation_energy_of_this_site's_vacancy_with_no_H,_before_any_settling_elsewhere,_by_charge_eV": {"0": {"r²SCAN": 4.23, "HSE06": 4.09, "DD-PBE0": 4.2, "HISS": 4.55, "HSE06, relaxed": 4.1}}, "energy_of_filling_it_from_H₂,_for_each_H,_with_electrons_at_the_conduction_edge_eV": {"from charge 0 to 0": {"r²SCAN": 0.06, "HSE06": 0.07, "DD-PBE0": 0.0, "HISS": -0.09, "HSE06, relaxed": 0.07}}, "note_on_the_runs": "A run of rough relaxations has up to four, with the time of all and the steps of the longest.", "run_times": ["rough r²SCAN relaxations of a search, in our DFT code, 23 runs (180 to 181 atoms): 154 to 1,011 s each on 4 vCPUs (AMD EPYC, Intel Xeon).", "relaxations with a learned potential, and not DFT, 2 runs (181 atoms): 7 to 8 s each on one shared H100.", "r²SCAN relaxation and single point, in our DFT code, 4 runs (180 to 181 atoms): 339 to 702 s each on 8 vCPUs (AMD EPYC, Intel Xeon).", "single points in HSE06, DD-PBE0, HISS, with the search for lower states, in our DFT code, 3 runs (180 to 181 atoms): 41 to 50 s each on one H100.", "HSE06 relaxation and single point, in our DFT code, 3 runs (180 to 181 atoms): 28 to 34 s each on one H100.", "r²SCAN force constants by finite differences, in our DFT code, 3 runs (180 to 181 atoms): 311 to 1,036 s each on 8 vCPUs (AMD EPYC, Intel Xeon).", "the molecule O₂ in each method, in our DFT code (2 atoms): 52 s on one H200.", "the molecule H₂ in each method, in our DFT code (2 atoms): 52 s on one H200.", "rough r²SCAN relaxations of a search, in our DFT code (180 atoms): 34 s on 8 vCPUs (AMD EPYC).", "single points in r²SCAN, HSE06, DD-PBE0, HISS, with the search for lower states, in our DFT code (180 atoms): 133 s on one H100.", "single points in HSE06, with the search for lower states, in our DFT code (180 atoms): 40 s on one H100."]}